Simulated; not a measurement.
{"formula": "Ag2AuF6", "space_group": "C2/c", "property": "electric field gradients and quadrupole couplings", "method": {"name": "r²SCAN", "program": "dft", "known_error": "These runs use the DFT code's usual PAW data, as the ground state did."}, "notes": ["The gradients are for atoms at rest. Vzz is the tensor's principal value of largest size. A coupling is the size of eQVzz/h, for the isotope's tabulated quadrupole moment Q (Stone, IAEA, INDC(NDS)-0833, 2021). A site's number counts its element's sites in the structure's order.", "Spin–orbit coupling is left out, which can move the gradients at and beside Au. In our tests it moved some heavy elements' by next to nothing, and Bi's in Bi₂Se₃ by over half.", "The gradients are those of the magnetic state, whose order, uneven filling of the orbitals or slight distortion can give a site a gradient or an asymmetry that the structure's symmetry forbids. Where it makes a site's atoms differ, the largest is given. An NQR line leaves out the hyperfine field of that order, which would split it.", "The remaining notes are on the crystal's structure and ground state.", "Without a U, r²SCAN can turn an insulating oxide or halide with moments into a metal.", "r²SCAN can give a metal moments that are too large, or that the real one lacks, and can choose the wrong order."], "caution": "Some of these results are doubtful; see the notes after them.", "structure": {"cell": {"a": 9.197, "b": 14.345, "c": 4.325, "beta": 85.42}, "sites": [["Ag", "8f", 0.1447, 0.0963, 0.4823], ["Au", "4e", 0, 0.3527, 0.25], ["F", "8f", 0.1131, 0.2601, 0.4467], ["F", "8f", 0.1186, 0.4425, 0.4507], ["F", "8f", 0.1167, 0.0854, 0.9877]], "relaxed_in": "r²SCAN", "starting_structure": "a calculated one from the Alexandria database"}, "values": {"sites": {"Ag": {"Vzz_1e21_V_per_m2": 8.11, "asymmetry": 0.44}, "Au": {"Vzz_1e21_V_per_m2": -11.6, "asymmetry": 0.58, "Vzz_axis": "at 88° to its shortest bond (to F)", "isotope": "197Au", "quadrupole_coupling_size_MHz": 153, "highest_NQR_line_MHz": 80.9}, "F1": {"Vzz_1e21_V_per_m2": 23.2, "asymmetry": 0.1}, "F2": {"Vzz_1e21_V_per_m2": 21.8, "asymmetry": 0.26}, "F3": {"Vzz_1e21_V_per_m2": 11.1, "asymmetry": 0.35}}}, "ground_state": {"method": "r²SCAN", "program": "dft", "energy_above_hull_meV_per_atom": 70, "magnetic_order": "antiferromagnetic", "kind_of_order_is_decided_in_this_method": false}, "notes_on_the_results": {"notes": ["By Löwdin's projections in the DFT code, Au's d orbitals hold 8.83 electrons, and dxy + dx²−y² − (dxz + dyz)/2 − dz² is −0.87, with z along the axis of Vzz. These counts move charge from anions to cations, so they compare only between sites with like neighbours, and to about 0.03 electron. A positive imbalance makes Vzz more positive, but uneven p orbitals, which aren't counted, often outweigh it.", "The gradient at Au is less sure than the known error says. Those of linear gold(I) were 11 to 38% too small, and those of square-planar gold(III) up to 1.9 mm/s off, most of all where the measured one is near zero.", "At Ag, F1, F2 and F3, a coarser mesh of k-points may change the gradient by up to a quarter, or by 0.04 × 10²¹ V/m² where it is small.", "The remaining notes are on the crystal's structure and ground state.", "The magnetic order is undecided, since the lowest states are too close to rank with confidence."]}, "run_times": {"this_property": ["r²SCAN single point with electric field gradients (18 atoms, 660 k-points, spin-polarised): 2.6 min on 16 vCPUs (Intel Xeon).", "r²SCAN single point with electric field gradients on a coarser k-mesh as a check (18 atoms, 360 k-points, spin-polarised): 78 s on 16 vCPUs (Intel Xeon).", "r²SCAN single point (18 atoms, 360 k-points, spin-polarised): 2.1 min on 16 vCPUs (AMD EPYC).", "Together these used 96 vCPU-minutes."]}}